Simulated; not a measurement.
{"formula": "TlAgCd2F8", "space_group": "Pmmm", "property": "Bader charges", "method": {"name": "r²SCAN, with Bader's analysis of the density", "program": "our DFT code", "known_error": "In our tests on over 100 crystals, our DFT code's and VASP's mean charges of an element differed by 0.01 e in the median, and by about 0.3 e at most, in perchlorates, where our DFT code's match a calculation with all the electrons."}, "notes": ["A Bader charge is not an oxidation state: in a salt it's usually smaller, and in an alloy it also counts how the atoms share the space.", "Our own script averages the atoms' charges, and gives any maximum of the density on a bond between two like atoms of a non-metal or metalloid to those atoms.", "Electrons between the atoms, as in an electride, count as an atom's unless the density has a maximum there.", "The values leave out spin–orbit coupling.", "The remaining notes are on the crystal's structure and ground state.", "r²SCAN puts Cu's and Ag's filled d levels too high, so such a compound's gap is typically 1 to 2 eV too narrow, and can close."], "values": {"mean_charges_e": {"Tl": 1.95, "Ag": 0.84, "Cd": 1.54, "F": -0.73}, "mean_basin_volumes_Å3": {"Tl": 14.5, "Ag": 17.9, "Cd": 14.1, "F": 12.8}}, "structure": {"cell": {"a": 3.929, "b": 5.442, "c": 7.641}, "sites": [["Tl", "1a", 0, 0, 0], ["Ag", "1c", 0, 0, 0.5], ["Cd", "2t", 0.5, 0.5, 0.2594], ["F", "2o", 0.5, 0.2421, 0], ["F", "2p", 0.5, 0.2629, 0.5], ["F", "4u", 0, 0.2591, 0.2233]], "relaxed_in": "r²SCAN", "starting_structure": "a calculated one from the Alexandria database"}, "ground_state": {"method": "r²SCAN", "program": "our DFT code", "energy_above_hull_meV_per_atom": 30, "magnetic_order": "none"}, "run_times": {"this_property": ["Our DFT code, r²SCAN single point with Bader charges (12 atoms, 540 k-points): 48 s on 4 vCPUs (Intel Xeon)."]}}